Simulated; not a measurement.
{"formula": "AcZnIO6", "space_group": "P312", "property": "refractive index and optical absorption", "method": {"name": "r²SCAN by independent particles, moved to HSE06's gap, without excitons, local fields, phonons or spin–orbit coupling", "program": "dft", "known_error": "In our tests on 54 crystals with direct gaps over 1.2 eV, it missed the refractive index measured below the gap by 3% on average, while Abbe numbers were about a quarter too high, and absorption near the edge was often only half the measured."}, "notes": ["If p, d or f levels of I form a band edge, spin–orbit coupling mixes them, which can brighten a weak or forbidden transition, though not one that parity forbids.", "The remaining notes are on the crystal's structure and ground state.", "The gap in r²SCAN is typically 20 to 30% too narrow, by our tests."], "values": {"refractive_index_at_long_wavelengths": 1.85, "electronic_permittivity": 3.42, "refractive_index_at_589_nm": 1.87, "refractive_index_at_589_nm_by_polarisation": {"across c": 1.88, "along c": 1.87}, "birefringence_at_long_wavelengths": 0.005, "birefringence_at_589_nm": 0.006, "abbe_number": 46, "onset_of_direct_absorption_at_1_per_μm_eV": 4.88, "onset_above_band_gap_eV": 0.8, "onset_of_direct_absorption_at_10_per_μm_eV": 5.69, "direct_absorption_at_589_nm_per_μm": 0, "efficiency_of_an_ideal_solar_cell_0.5_μm_thick_by_direct_absorption_percent": 0.0}, "structure": {"cell": {"a": 5.285, "c": 5.322}, "sites": [["Zn", "1a", 0, 0, 0], ["Ac", "1d", "1/3", "2/3", 0.5], ["I", "1e", "2/3", "1/3", 0], ["O", "6l", 0.3637, 0.0551, 0.7961]], "relaxed_in": "r²SCAN", "starting_structure": "a calculated one from the Alexandria database"}, "ground_state": {"method": "r²SCAN", "program": "dft", "energy_above_hull_meV_per_atom": 0, "magnetic_order": "none"}, "notes_on_the_results": {"notes": ["Every transition is moved up by 1.25 eV, which makes the least direct gap 4.12 eV, as in HSE06. The band gap in HSE06 is 4.08 eV, and without phonons nothing is absorbed between the two.", "The transition across r²SCAN's least direct gap, at Γ, is weak: its Kane energy 2|p|²/m is 0.02 eV, as a mean over polarisations (0.03 across c and 0.00 along c). That is summed over the 2 transitions within about 0.03 eV of the lowest. The first transition at that point whose mean Kane energy is 1 eV or more lies 1.17 eV higher.", "Direct absorption that is under 1 per μm, but can still matter in a thick piece, begins at the least direct gap of 4.12 eV.", "The polarisations' onsets lie close together: their spread, from where one reaches 1 per μm to where all do, is 0.01 eV.", "Up to 11 eV, the mean ε₂, smoothed by 0.1 eV, has a peak of 1.6 at 6.4 eV.", "Spin–orbit coupling, which is left out, narrows the band gap by 0.06 eV, but hardly changes the least direct one.", "The onsets share the error of HSE06's gap. In our tests on crystals other than halides to which it gave 4 to 6 eV, HSE06 missed 14 measured band gaps by 0.4 eV on average, nearly always too narrow, and 28 edges of absorption by as much, either way."]}, "run_times": {"this_property": ["HSE06 single point with band energies (9 atoms, 81 k-points, bands at 4 k-points): 37 s on 16 vCPUs (Intel Xeon).", "r²SCAN single point with independent-particle optics, 2 runs (9 atoms, 150 k-points): 8 s (1 k-point for the optics, 27 empty bands) and 7.2 min (40 empty bands, k·p interpolation between the k-points) on 4 vCPUs (AMD EPYC).", "Together these used 39 vCPU-minutes."]}}